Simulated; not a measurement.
{"material": "amorphous Hf₀.₇Si₀.₃O₂ on InGaAs₂", "family": "amorphous insulators on silicon, germanium and other cubic channels", "design": {"channel": "InGaAs2", "host": "Hf", "guest": "Si", "share": 0.3, "nitrogen": 0}, "what": "one periodic stack of amorphous Hf₀.₇Si₀.₃O₂ and InGaAs₂(001), with two interfaces", "formula": "Ga24Hf33In24As40O106Si14", "method": "A stack is periodic, with two abrupt interfaces on InGaAs₂(001), and has no native oxide, interlayer, hydrogen or fixed charge. Both of the channel's faces end in Ga and In. The insulator has just enough extra anions to take the electrons of the faces' cut bonds. The channel is an unstrained, ordered cell of eight atoms, and not a random alloy. The insulator was melted and quenched between the faces by the learned potential PET-MAD, with every mass set to 25 u, under restraints that keep the channel whole, its back bonds free of anions, the anions apart and the film unpolarised. Then r²SCAN relaxed it for up to about eight steps at one k-point, with the channel's inner planes held, and lined up the two sides by the potentials at their atoms. The insulator's edges are medians over 6 cells of the glass alone, which PET-MAD quenched and r²SCAN relaxed. They are from PBE0 with 1/ε∞ of exact exchange, in one snapshot of PET-MAD's zero-point and 300 K vibrations. The channel's edges are HSE06's at r²SCAN's lattice, with the valence edge raised as spin–orbit coupling raises r²SCAN's. The code is our DFT code, but for the channel's lattice and spin–orbit shift and the glass's ε∞, which are VASP's.", "check_against_measurements": {"summary": "This method failed its check, against internal photoemission from one group on 12 channels and photoemission from seven groups on silicon. Between channels, a change in the insulator's conduction edge over the channel's valence edge was 0.68 eV off (root mean square), where 0.5 was allowed and predicting no change gives 0.70. A change of insulator was 0.69 eV off for electrons, against 0.64, and 0.87 for holes, against 0.92. Without silica, both were about twice as far off as predicting no change. Against internal photoemission, the conduction edges of insulators other than silica lay 0.5 eV too low on silicon, on average, and 0.5 eV too high on germanium. Barriers for holes were 0.7 eV too high on average, and Al₂O₃'s and HfO₂'s on silicon 0.9 to 2.3 eV too high. Nine of the alloy channels weren't compared, SiGe among them. The channel's gap, which the barrier for electrons subtracts, is unchecked, as are the density, the permittivity and the bonds.", "properties": {}}, "caveats": ["The potential feels no long-range field, and it sets where the ions near the interface end up, and so the interface's dipole. Melting eight pairs again in r²SCAN moved their mean barriers by up to 0.7 eV, and the standard errors leave that out.", "A stack has a gap if r²SCAN gives it over 0.3 eV at its one k-point. The others are averaged in, and the mean is unsound if they are the majority.", "By our own rule, a cell is partly crystallised if its cations' strongest Bragg peak is over half a perfect crystal's. Glassy ones have 0.15 to 0.4 of it, and some lie between.", "The hybrid's gaps of these glasses can miss those of real films by about 2 eV either way. Silica's is 9.9 eV against a measured 8.9 (Afanas'ev and Stesmans, 2000)."], "against_photoemission": "This very pair wasn't compared. In the check's HfO₂ on InGaAs₂, the insulator's conduction edge over the channel's valence edge is within 0.1 eV of one group's measured value, and the barrier for holes is 0.55 eV above what follows from that group's gap of the insulator. This design may miss by another amount.", "this_stack": {"electron_barrier_ev": 3.36, "hole_barrier_ev": 3.02, "r2scan_gap_at_one_k_point_ev": 1.235}, "mean_of_all_stacks": {"electron_barrier_ev": 3.303, "hole_barrier_ev": 3.077, "percent_with_a_gap": 100.0}, "partly_crystallised": false, "strongest_bragg_peak_of_the_cations": 0.25, "mean_atom_of_the_channel_faces": {"bonds_to_insulator_anions": 2.25, "bonds_to_insulator_cations": 0.25, "bonds_along_the_face": 0.0, "share_with_under_four_bonds": 0.0}, "largest_force_left_ev_angstrom": 0.207, "quench_ps": 13.8, "structure_from_learned_potential": {"lattice_angstrom": [[11.782, 0.0, 0.0], [0.0, 11.782, 0.0], [0.0, 0.0, 32.279]], "sites_fractional": [["Ga", 0.0035, 0.012, 0.4548], ["In", 0.2217, 0.2288, 0.4484], ["Ga", 0.9959, 0.5178, 0.4567], ["In", 0.2458, 0.7616, 0.4535], ["Ga", 0.4686, 0.0169, 0.4679], ["In", 0.7125, 0.2178, 0.4496], ["Ga", 0.498, 0.5193, 0.4638], ["In", 0.7727, 0.7958, 0.4519], ["As", 0.1098, 0.3861, 0.411], ["As", 0.3837, 0.1273, 0.4104], ["As", 0.1065, 0.8771, 0.4091], ["As", 0.3862, 0.6309, 0.413], ["As", 0.6051, 0.3824, 0.4142], ["As", 0.8833, 0.1298, 0.4096], ["As", 0.6016, 0.8899, 0.4148], ["As", 0.8755, 0.6323, 0.4109], ["Ga", 0.9988, 0.2553, 0.3646], ["In", 0.25, 0.998, 0.3652], ["Ga", 0.9975, 0.7481, 0.3643], ["In", 0.2546, 0.5031, 0.366], ["Ga", 0.4996, 0.2545, 0.3656], ["In", 0.7457, 0.9969, 0.3655], ["Ga", 0.5045, 0.7554, 0.3669], ["In", 0.7452, 0.4974, 0.3661], ["As", 0.1151, 0.125, 0.3194], ["As", 0.385, 0.375, 0.3194], ["As", 0.1151, 0.625, 0.3194], ["As", 0.385, 0.875, 0.3194], ["As", 0.6151, 0.125, 0.3194], ["As", 0.885, 0.375, 0.3194], ["As", 0.6151, 0.625, 0.3194], ["As", 0.885, 0.875, 0.3194], ["Ga", 0.0, 0.0, 0.2737], ["In", 0.25, 0.25, 0.2737], ["Ga", 0.0, 0.5, 0.2737], ["In", 0.25, 0.75, 0.2737], ["Ga", 0.5, 0.0, 0.2737], ["In", 0.75, 0.25, 0.2737], ["Ga", 0.5, 0.5, 0.2737], ["In", 0.75, 0.75, 0.2737], ["As", 0.1151, 0.375, 0.2281], ["As", 0.385, 0.125, 0.2281], ["As", 0.1151, 0.875, 0.2281], ["As", 0.385, 0.625, 0.2281], ["As", 0.6151, 0.375, 0.2281], ["As", 0.885, 0.125, 0.2281], ["As", 0.6151, 0.875, 0.2281], ["As", 0.885, 0.625, 0.2281], ["Ga", 0.0, 0.25, 0.1825], ["In", 0.25, 0.0, 0.1825], ["Ga", 0.0, 0.75, 0.1825], ["In", 0.25, 0.5, 0.1825], ["Ga", 0.5, 0.25, 0.1825], ["In", 0.75, 0.0, 0.1825], ["Ga", 0.5, 0.75, 0.1825], ["In", 0.75, 0.5, 0.1825], ["As", 0.1151, 0.125, 0.1369], ["As", 0.385, 0.375, 0.1369], ["As", 0.1151, 0.625, 0.1369], ["As", 0.385, 0.875, 0.1369], ["As", 0.6151, 0.125, 0.1369], ["As", 0.885, 0.375, 0.1369], ["As", 0.6151, 0.625, 0.1369], ["As", 0.885, 0.875, 0.1369], ["Ga", 0.0015, 0.0022, 0.09], ["In", 0.2498, 0.2466, 0.0894], ["Ga", 0.9985, 0.5025, 0.09], ["In", 0.247, 0.7517, 0.0915], ["Ga", 0.4981, 0.004, 0.0916], ["In", 0.751, 0.2509, 0.0899], ["Ga", 0.5075, 0.4922, 0.0945], ["In", 0.7502, 0.7512, 0.0917], ["As", 0.1177, 0.3803, 0.0448], ["As", 0.3763, 0.1115, 0.0409], ["As", 0.1287, 0.8853, 0.0427], ["As", 0.3782, 0.6054, 0.0527], ["As", 0.6323, 0.3967, 0.0456], ["As", 0.882, 0.12, 0.0432], ["As", 0.6251, 0.8904, 0.0488], ["As", 0.8763, 0.6256, 0.0425], ["Ga", 0.0027, 0.25, 0.0028], ["In", 0.2783, 0.948, 0.9789], ["Ga", 0.9899, 0.7695, 0.0062], ["In", 0.274, 0.4768, 0.9976], ["Ga", 0.501, 0.2617, 0.0155], ["In", 0.7765, 0.9868, 0.9888], ["Ga", 0.5014, 0.7416, 0.023], ["In", 0.7217, 0.5571, 0.9837], ["O", 0.1921, 0.7972, 0.6279], ["Hf", 0.347, 0.2609, 0.8607], ["O", 0.0145, 0.3705, 0.7083], ["Hf", 0.2129, 0.4799, 0.8865], ["Hf", 0.1339, 0.1519, 0.9142], ["Hf", 0.1552, 0.1453, 0.5418], ["O", 0.2937, 0.7224, 0.6986], ["O", 0.2828, 0.9494, 0.6777], ["O", 0.4202, 0.3729, 0.9797], ["O", 0.8562, 0.0347, 0.9269], ["O", 0.7605, 0.0542, 0.5475], ["O", 0.113, 0.1817, 0.9724], ["O", 0.3102, 0.1478, 0.5871], ["O", 0.4915, 0.038, 0.6721], ["O", 0.3398, 0.4155, 0.6732], ["Si", 0.3074, 0.0247, 0.8386], ["O", 0.0736, 0.7465, 0.7966], ["O", 0.9278, 0.9511, 0.8557], ["Si", 0.2261, 0.825, 0.6746], ["O", 0.5879, 0.4661, 0.8377], ["O", 0.6124, 0.7582, 0.7296], ["O", 0.5001, 0.2749, 0.5322], ["O", 0.6961, 0.0648, 0.6874], ["Hf", 0.6261, 0.1674, 0.5424], ["Hf", 0.5519, 0.081, 0.9264], ["O", 0.8045, 0.2784, 0.8801], ["Hf", 0.9412, 0.8458, 0.7109], ["O", 0.9578, 0.6775, 0.7269], ["O", 0.3828, 0.9273, 0.5924], ["O", 0.271, 0.3005, 0.7524], ["O", 0.5623, 0.555, 0.6358], ["O", 0.6435, 0.8855, 0.8352], ["O", 0.7736, 0.0981, 0.8081], ["O", 0.2475, 0.9025, 0.8393], ["O", 0.7612, 0.6665, 0.6385], ["Si", 0.41, 0.055, 0.5786], ["Hf", 0.3409, 0.8655, 0.5364], ["O", 0.468, 0.2805, 0.6384], ["Si", 0.3796, 0.3406, 0.5266], ["O", 0.2161, 0.7433, 0.5225], ["O", 0.404, 0.4275, 0.8895], ["O", 0.1293, 0.1252, 0.7398], ["O", 0.1913, 0.2377, 0.67], ["O", 0.7861, 0.4602, 0.7185], ["Hf", 0.2188, 0.7364, 0.8316], ["O", 0.3984, 0.8046, 0.982], ["O", 0.6394, 0.9404, 0.9479], ["Hf", 0.8629, 0.3938, 0.9183], ["O", 0.2649, 0.1302, 0.8066], ["O", 0.8965, 0.3464, 0.5697], ["O", 0.062, 0.7379, 0.9561], ["O", 0.9564, 0.8047, 0.6452], ["O", 0.6043, 0.1026, 0.4824], ["O", 0.5965, 0.6087, 0.4934], ["O", 0.8512, 0.8741, 0.7673], ["O", 0.4418, 0.0212, 0.8318], ["O", 0.8913, 0.8599, 0.9742], ["O", 0.1167, 0.829, 0.7082], ["O", 0.7152, 0.7924, 0.5146], ["O", 0.5979, 0.6916, 0.9777], ["Hf", 0.1776, 0.4052, 0.6972], ["Si", 0.8205, 0.791, 0.6375], ["O", 0.2129, 0.5034, 0.7561], ["Hf", 0.5987, 0.1745, 0.6484], ["O", 0.9674, 0.1936, 0.5264], ["Hf", 0.6787, 0.7935, 0.7861], ["O", 0.7593, 0.2694, 0.512], ["O", 0.3369, 0.3908, 0.57], ["O", 0.2173, 0.3041, 0.9003], ["Hf", 0.0068, 0.6252, 0.9163], ["Hf", 0.9704, 0.9059, 0.919], ["O", 0.0216, 0.4538, 0.8993], ["O", 0.936, 0.024, 0.7144], ["O", 0.7826, 0.8545, 0.5964], ["Si", 0.2492, 0.1601, 0.7567], ["O", 0.3914, 0.4321, 0.4894], ["Hf", 0.7909, 0.0697, 0.7431], ["Hf", 0.0541, 0.1353, 0.6809], ["O", 0.5793, 0.207, 0.9672], ["O", 0.5368, 0.096, 0.5923], ["O", 0.2468, 0.3839, 0.8277], ["O", 0.646, 0.9704, 0.7586], ["O", 0.4222, 0.4546, 0.7864], ["O", 0.6249, 0.6711, 0.5741], ["Hf", 0.4888, 0.6012, 0.8484], ["O", 0.6315, 0.3198, 0.6881], ["O", 0.4483, 0.8873, 0.7238], ["Hf", 0.8421, 0.9097, 0.5427], ["Hf", 0.2908, 0.3037, 0.6206], ["O", 0.2895, 0.7117, 0.7765], ["O", 0.0609, 0.6407, 0.4835], ["O", 0.8551, 0.5665, 0.9367], ["Hf", 0.6088, 0.0372, 0.8201], ["Si", 0.6254, 0.6721, 0.6241], ["O", 0.1815, 0.9751, 0.5549], ["O", 0.1262, 0.974, 0.9293], ["Hf", 0.6094, 0.9014, 0.6919], ["O", 0.4801, 0.5604, 0.7166], ["O", 0.1212, 0.0988, 0.4787], ["Si", 0.0874, 0.6834, 0.5311], ["O", 0.0822, 0.5711, 0.5597], ["Hf", 0.877, 0.1663, 0.5874], ["O", 0.9341, 0.1909, 0.6421], ["Hf", 0.8419, 0.117, 0.8698], ["Si", 0.6018, 0.7115, 0.5274], ["Si", 0.7177, 0.3462, 0.7283], ["O", 0.0893, 0.0106, 0.6445], ["O", 0.7923, 0.2349, 0.7368], ["O", 0.2751, 0.2487, 0.5109], ["O", 0.1102, 0.5655, 0.6925], ["O", 0.4227, 0.0339, 0.5275], ["Si", 0.29, 0.4154, 0.7819], ["O", 0.5777, 0.7893, 0.6457], ["O", 0.7115, 0.2101, 0.6015], ["Hf", 0.9348, 0.5149, 0.6947], ["O", 0.6722, 0.4345, 0.9368], ["Hf", 0.4424, 0.7071, 0.739], ["O", 0.9573, 0.0099, 0.5751], ["O", 0.2158, 0.5361, 0.9424], ["O", 0.5205, 0.7095, 0.8924], ["O", 0.6558, 0.0887, 0.8779], ["Hf", 0.5243, 0.8139, 0.9397], ["O", 0.1664, 0.4286, 0.6331], ["O", 0.4682, 0.2182, 0.901], ["O", 0.894, 0.9187, 0.4809], ["O", 0.7821, 0.852, 0.6822], ["O", 0.6253, 0.3629, 0.7655], ["O", 0.7941, 0.7048, 0.8155], ["O", 0.1234, 0.63, 0.8686], ["Hf", 0.1452, 0.672, 0.7377], ["O", 0.3487, 0.9025, 0.4742], ["O", 0.9314, 0.409, 0.4899], ["O", 0.4834, 0.2645, 0.8189], ["O", 0.5227, 0.6973, 0.7986], ["Hf", 0.9242, 0.8051, 0.8225], ["O", 0.3219, 0.6077, 0.8523], ["O", 0.2796, 0.1012, 0.8799], ["Hf", 0.0402, 0.4373, 0.594], ["Hf", 0.0803, 0.8993, 0.5992], ["O", 0.9025, 0.3203, 0.9682], ["O", 0.9369, 0.4982, 0.6354], ["Si", 0.5373, 0.3823, 0.8025], ["O", 0.9425, 0.757, 0.8848], ["O", 0.4247, 0.9677, 0.9305], ["Hf", 0.5036, 0.4425, 0.6737], ["O", 0.008, 0.7868, 0.551], ["O", 0.1228, 0.2701, 0.5815], ["O", 0.0051, 0.1633, 0.879], ["Si", 0.8923, 0.3111, 0.5205], ["Hf", 0.5202, 0.361, 0.9305], ["O", 0.4823, 0.7792, 0.5277], ["Si", 0.3888, 0.9981, 0.7024], ["O", 0.3564, 0.0983, 0.7342]]}, "structure_after_r2scan": {"lattice_angstrom": [[11.782, 0.0, 0.0], [0.0, 11.782, 0.0], [0.0, 0.0, 32.279]], "sites_fractional": [["Ga", 0.0026, 0.0052, 0.4549], ["In", 0.221, 0.2228, 0.4482], ["Ga", 0.9972, 0.5102, 0.4559], ["In", 0.2468, 0.7555, 0.4529], ["Ga", 0.4722, 0.009, 0.4674], ["In", 0.7142, 0.2135, 0.4498], ["Ga", 0.4996, 0.5098, 0.4638], ["In", 0.7718, 0.7867, 0.4529], ["As", 0.1105, 0.381, 0.4106], ["As", 0.3847, 0.1244, 0.4106], ["As", 0.1066, 0.872, 0.409], ["As", 0.3885, 0.6261, 0.4133], ["As", 0.6051, 0.3767, 0.414], ["As", 0.8843, 0.1269, 0.4098], ["As", 0.6031, 0.8834, 0.4151], ["As", 0.8762, 0.6277, 0.411], ["Ga", 0.9984, 0.2534, 0.3644], ["In", 0.2492, 0.9963, 0.3655], ["Ga", 0.9958, 0.7458, 0.3642], ["In", 0.2542, 0.5019, 0.3662], ["Ga", 0.4981, 0.2522, 0.3654], ["In", 0.7449, 0.9953, 0.3659], ["Ga", 0.5032, 0.7526, 0.3668], ["In", 0.744, 0.4954, 0.3663], ["As", 0.1151, 0.125, 0.3194], ["As", 0.385, 0.375, 0.3194], ["As", 0.1151, 0.625, 0.3194], ["As", 0.385, 0.875, 0.3194], ["As", 0.6151, 0.125, 0.3194], ["As", 0.885, 0.375, 0.3194], ["As", 0.6151, 0.625, 0.3194], ["As", 0.885, 0.875, 0.3194], ["Ga", 0.0, 0.0, 0.2737], ["In", 0.25, 0.25, 0.2737], ["Ga", 0.0, 0.5, 0.2737], ["In", 0.25, 0.75, 0.2737], ["Ga", 0.5, 0.0, 0.2737], ["In", 0.75, 0.25, 0.2737], ["Ga", 0.5, 0.5, 0.2737], ["In", 0.75, 0.75, 0.2737], ["As", 0.1151, 0.375, 0.2281], ["As", 0.385, 0.125, 0.2281], ["As", 0.1151, 0.875, 0.2281], ["As", 0.385, 0.625, 0.2281], ["As", 0.6151, 0.375, 0.2281], ["As", 0.885, 0.125, 0.2281], ["As", 0.6151, 0.875, 0.2281], ["As", 0.885, 0.625, 0.2281], ["Ga", 0.0, 0.25, 0.1825], ["In", 0.25, 0.0, 0.1825], ["Ga", 0.0, 0.75, 0.1825], ["In", 0.25, 0.5, 0.1825], ["Ga", 0.5, 0.25, 0.1825], ["In", 0.75, 0.0, 0.1825], ["Ga", 0.5, 0.75, 0.1825], ["In", 0.75, 0.5, 0.1825], ["As", 0.1151, 0.125, 0.1369], ["As", 0.385, 0.375, 0.1369], ["As", 0.1151, 0.625, 0.1369], ["As", 0.385, 0.875, 0.1369], ["As", 0.6151, 0.125, 0.1369], ["As", 0.885, 0.375, 0.1369], ["As", 0.6151, 0.625, 0.1369], ["As", 0.885, 0.875, 0.1369], ["Ga", 0.0055, 0.9982, 0.0894], ["In", 0.2512, 0.2449, 0.0891], ["Ga", 0.0005, 0.5, 0.0904], ["In", 0.2495, 0.7496, 0.0908], ["Ga", 0.5013, 0.0006, 0.091], ["In", 0.7521, 0.2491, 0.089], ["Ga", 0.5096, 0.4899, 0.0934], ["In", 0.751, 0.7513, 0.091], ["As", 0.1206, 0.381, 0.0446], ["As", 0.3776, 0.1083, 0.0403], ["As", 0.1339, 0.8832, 0.041], ["As", 0.3816, 0.6053, 0.0507], ["As", 0.6368, 0.3966, 0.0446], ["As", 0.888, 0.1176, 0.0429], ["As", 0.6304, 0.8931, 0.0471], ["As", 0.8817, 0.6237, 0.0429], ["Ga", 0.9997, 0.2567, 0.0023], ["In", 0.2892, 0.9461, 0.9783], ["Ga", 0.001, 0.7586, 0.0044], ["In", 0.2752, 0.4761, 0.9959], ["Ga", 0.5031, 0.2591, 0.0168], ["In", 0.7979, 0.9849, 0.9852], ["Ga", 0.5066, 0.7428, 0.0221], ["In", 0.7421, 0.5705, 0.9802], ["O", 0.1992, 0.7818, 0.6261], ["Hf", 0.3736, 0.2166, 0.8532], ["O", 0.0217, 0.3537, 0.7069], ["Hf", 0.2658, 0.4646, 0.8837], ["Hf", 0.1397, 0.1528, 0.9104], ["Hf", 0.159, 0.1325, 0.5409], ["O", 0.3036, 0.7097, 0.6985], ["O", 0.2909, 0.9327, 0.6765], ["O", 0.4202, 0.3686, 0.9808], ["O", 0.8821, 0.0251, 0.9262], ["O", 0.7631, 0.0441, 0.5471], ["O", 0.1022, 0.2016, 0.9654], ["O", 0.3171, 0.1366, 0.5863], ["O", 0.5001, 0.0221, 0.6716], ["O", 0.3488, 0.3996, 0.6745], ["Si", 0.31, 0.0009, 0.8396], ["O", 0.0817, 0.7251, 0.7924], ["O", 0.9282, 0.9283, 0.8579], ["Si", 0.2345, 0.8084, 0.6727], ["O", 0.5688, 0.4469, 0.8292], ["O", 0.6225, 0.7507, 0.7327], ["O", 0.4995, 0.2623, 0.5326], ["O", 0.7064, 0.0464, 0.6857], ["Hf", 0.6309, 0.1607, 0.5419], ["Hf", 0.5647, 0.0826, 0.9254], ["O", 0.816, 0.2605, 0.8867], ["Hf", 0.9481, 0.8252, 0.7091], ["O", 0.9655, 0.6587, 0.7248], ["O", 0.3893, 0.9166, 0.5914], ["O", 0.259, 0.2712, 0.7527], ["O", 0.5737, 0.5318, 0.6393], ["O", 0.63, 0.8893, 0.8339], ["O", 0.7872, 0.0877, 0.8069], ["O", 0.2609, 0.8759, 0.8405], ["O", 0.768, 0.65, 0.6366], ["Si", 0.4166, 0.044, 0.5776], ["Hf", 0.3464, 0.8548, 0.5354], ["O", 0.4771, 0.2655, 0.6402], ["Si", 0.3806, 0.3301, 0.5265], ["O", 0.2204, 0.7332, 0.522], ["O", 0.4379, 0.4659, 0.8993], ["O", 0.1314, 0.0923, 0.7372], ["O", 0.1991, 0.2183, 0.6689], ["O", 0.7975, 0.4411, 0.7135], ["Hf", 0.217, 0.7115, 0.8315], ["O", 0.407, 0.8035, 0.9796], ["O", 0.6543, 0.9454, 0.9472], ["Hf", 0.8611, 0.3899, 0.9217], ["O", 0.2634, 0.0978, 0.8046], ["O", 0.9036, 0.3362, 0.5694], ["O", 0.0706, 0.7258, 0.954], ["O", 0.9612, 0.7896, 0.6431], ["O", 0.608, 0.0962, 0.4822], ["O", 0.6002, 0.596, 0.4937], ["O", 0.8615, 0.8595, 0.7667], ["O", 0.4436, 0.0326, 0.8366], ["O", 0.9028, 0.848, 0.972], ["O", 0.1239, 0.8093, 0.7056], ["O", 0.7177, 0.7784, 0.516], ["O", 0.6107, 0.6977, 0.9784], ["Hf", 0.1848, 0.3851, 0.6965], ["Si", 0.825, 0.7754, 0.6359], ["O", 0.2455, 0.4806, 0.7533], ["Hf", 0.6077, 0.1587, 0.648], ["O", 0.9677, 0.1827, 0.5246], ["Hf", 0.6834, 0.7917, 0.7896], ["O", 0.7612, 0.2642, 0.5124], ["O", 0.3382, 0.3781, 0.5703], ["O", 0.251, 0.2904, 0.8921], ["Hf", 0.0414, 0.5942, 0.9138], ["Hf", 0.9952, 0.8861, 0.9187], ["O", 0.017, 0.4255, 0.9043], ["O", 0.9445, 0.0013, 0.7109], ["O", 0.7832, 0.8439, 0.5966], ["Si", 0.2485, 0.1311, 0.755], ["O", 0.3928, 0.4234, 0.4899], ["Hf", 0.8046, 0.0509, 0.7411], ["Hf", 0.0597, 0.1174, 0.6785], ["O", 0.5831, 0.2058, 0.9678], ["O", 0.5428, 0.0854, 0.5916], ["O", 0.3185, 0.3684, 0.8239], ["O", 0.6552, 0.9647, 0.7582], ["O", 0.456, 0.3746, 0.7612], ["O", 0.6227, 0.6525, 0.575], ["Hf", 0.5106, 0.5945, 0.8531], ["O", 0.6386, 0.2967, 0.6917], ["O", 0.4559, 0.8741, 0.7242], ["Hf", 0.8433, 0.8998, 0.5427], ["Hf", 0.3033, 0.2888, 0.6212], ["O", 0.2965, 0.6935, 0.7776], ["O", 0.0647, 0.6325, 0.4823], ["O", 0.8744, 0.5722, 0.9329], ["Hf", 0.6182, 0.0465, 0.8179], ["Si", 0.6301, 0.6507, 0.625], ["O", 0.1863, 0.9625, 0.5537], ["O", 0.1372, 0.9749, 0.9311], ["Hf", 0.6186, 0.8848, 0.6917], ["O", 0.4905, 0.5549, 0.7182], ["O", 0.124, 0.0897, 0.478], ["Si", 0.0928, 0.6713, 0.53], ["O", 0.0921, 0.5571, 0.5578], ["Hf", 0.8823, 0.1552, 0.586], ["O", 0.9375, 0.1733, 0.6411], ["Hf", 0.8561, 0.1049, 0.8697], ["Si", 0.6047, 0.697, 0.5282], ["Si", 0.7411, 0.3232, 0.726], ["O", 0.0983, 0.9953, 0.6422], ["O", 0.8209, 0.2136, 0.7306], ["O", 0.2754, 0.2402, 0.5107], ["O", 0.122, 0.5459, 0.6934], ["O", 0.4269, 0.0239, 0.5267], ["Si", 0.3217, 0.3826, 0.7738], ["O", 0.5826, 0.7666, 0.6479], ["O", 0.7177, 0.1997, 0.6013], ["Hf", 0.9461, 0.5001, 0.6924], ["O", 0.68, 0.4431, 0.9371], ["Hf", 0.4526, 0.6977, 0.7416], ["O", 0.9612, 0.9963, 0.5745], ["O", 0.2105, 0.5238, 0.9378], ["O", 0.5495, 0.7115, 0.8936], ["O", 0.6676, 0.0835, 0.8765], ["Hf", 0.54, 0.8171, 0.9395], ["O", 0.1755, 0.4108, 0.6329], ["O", 0.4845, 0.2269, 0.898], ["O", 0.8945, 0.9094, 0.4809], ["O", 0.788, 0.8316, 0.6816], ["O", 0.6763, 0.3374, 0.7702], ["O", 0.7974, 0.7067, 0.8233], ["O", 0.1448, 0.5704, 0.8601], ["Hf", 0.1591, 0.6562, 0.7364], ["O", 0.3526, 0.8938, 0.4736], ["O", 0.9352, 0.4003, 0.4894], ["O", 0.5231, 0.2246, 0.8141], ["O", 0.5342, 0.686, 0.8007], ["Hf", 0.937, 0.7919, 0.8218], ["O", 0.3461, 0.6099, 0.8523], ["O", 0.2799, 0.0812, 0.8793], ["Hf", 0.052, 0.4232, 0.5923], ["Hf", 0.0861, 0.8839, 0.5972], ["O", 0.8858, 0.3335, 0.9765], ["O", 0.9504, 0.4871, 0.6332], ["Si", 0.5603, 0.3486, 0.795], ["O", 0.024, 0.7437, 0.8763], ["O", 0.439, 0.9715, 0.9301], ["Hf", 0.5116, 0.4251, 0.6794], ["O", 0.0119, 0.7722, 0.5504], ["O", 0.1225, 0.254, 0.5807], ["O", 0.0212, 0.1488, 0.8706], ["Si", 0.8958, 0.3029, 0.5201], ["Hf", 0.532, 0.3627, 0.9344], ["O", 0.4866, 0.7668, 0.5275], ["Si", 0.3967, 0.9817, 0.7011], ["O", 0.362, 0.0807, 0.7331]]}, "definitions": "The barrier for holes is the channel's valence edge less the insulator's, and that for electrons is the insulator's conduction edge less the channel's. By our own rule, the glass's valence edge passes over one filled level for every 20 anions, which in oxides usually puts it 0.2 to 0.7 eV under the highest, and with nitrogen can put it further. Its conduction edge passes over up to as many empty levels that are spread over fewer than ten atoms.", "run_times": ["r²SCAN and HSE06 on the channel's crystal in our DFT code (8 atoms): 279 s on 16 vCPUs (AMD EPYC).", "melt, quench and vibrations of the glass with PET-MAD, 6 runs (102 atoms): 1,969 to 2,621 s each on 4 vCPUs (AMD EPYC).", "r²SCAN relaxation of the glass in our DFT code, 6 runs (102 atoms): 174 to 953 s each on 16 vCPUs (AMD EPYC, Intel Xeon).", "levels of the glass in our DFT code, once with HSE06 and twice with dielectric-dependent PBE0, 6 runs (102 atoms): 341 to 704 s each on 16 vCPUs (AMD EPYC, Intel Xeon).", "melt and quench of the insulator on the channel with PET-MAD, 10 runs (241 atoms): 587 to 2,357 s each on 16 vCPUs (AMD EPYC, Intel Xeon).", "r²SCAN relaxation of the stack in our DFT code, 10 runs (241 atoms): 244 to 782 s each on 16 vCPUs (AMD EPYC, Intel Xeon)."]}